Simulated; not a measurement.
{"formula": "K2Cu(CO3)2", "space_group": "Fdd2", "property": "surface energy and band edges", "of": {"face": "(1 1 1)", "terminations": ["O, with O at 0.08 Å and KC at 0.58 Å beneath it as cut", "K, with CuO at 0.95 Å beneath it as cut"]}, "method": {"name": "r²SCAN on a slab", "program": "dft"}, "notes": ["The cut breaks 18.4 K–O (2.68 to 3.16 Å) and 1.7 Cu–O (1.94 Å) bonds per nm², for the two new faces together.", "The slab's two sides differ, so its energy and stress are their means, and any pair of numbers is in the order of the terminations.", "The slab is bare and stoichiometric. A learned potential (PET-OMat) chose its cut.", "The remaining notes are on the crystal's structure and ground state.", "r²SCAN can choose the wrong magnetic order, or give one to a crystal that really has none."], "caution": "Some of these results are doubtful; see the notes after them.", "values": {"mean_surface_energy_J_per_m2": null, "ionisation_energy_eV": null, "electron_affinity_eV": null}, "structure": {"cell": {"a": 11.368, "b": 17.724, "c": 6.112}, "sites": [["K", "16b", 0.0801, 0.2003, 0], ["Cu", "8a", 0, 0, 0.3068], ["C", "16b", 0.0816, 0.1268, 0.5096], ["O", "16b", 0.0617, 0.0892, 0.6798], ["O", "16b", 0.0815, 0.0957, 0.3165], ["O", "16b", 0.1, 0.1997, 0.5151]], "relaxed_in": "r²SCAN", "starting_structure": "a measured one from the Crystallography Open Database", "slab": {"atoms": 66, "thickness_A": 15.5, "surface_cell": {"a": 6.45, "b": 9.37, "gamma": 81.1}}}, "ground_state": {"method": "r²SCAN", "program": "dft", "energy_above_hull_meV_per_atom": 0, "magnetic_order": "ferromagnetic"}, "notes_on_the_results": {"notes": ["As cut, the slab has an electric field inside, from a polar cut or from charge that passes between its sides, and it wasn't relaxed. Another termination of this face needn't have one. Such a field tilts a slab's levels, and makes its energy depend on its thickness. So its figures are unreliable, and none is given as a value.", "The remaining notes are on the crystal's structure and ground state.", "Without a U, the gap in r²SCAN of a compound with moments on an open d shell can be several times too narrow."], "on_the_method": {"known_error": "None applies, since it gives no value."}}, "run_times": {"this_property": ["The learned potential PET-OMat, first guess at the structure, which DFT may not use (22 atoms): 10 s on 4 vCPUs (AMD EPYC).", "The learned potential PET-OMat, screening and relaxations of candidate slabs, 4 runs: from 4.7 min (at most 96 atoms, 1 face) to 16 min (at most 96 atoms, 13 faces) on 16 vCPUs, summing to 33 min.", "r²SCAN relaxation in a fixed cell, 7 runs (spin-polarised, cell with vacuum): from 53 s (44 atoms, 6 k-points, 7 steps) to 8.0 min (132 atoms, 12 k-points, 7 steps) on 16 vCPUs (AMD EPYC), summing to 21 min.", "r²SCAN single point, 16 runs (spin-polarised): from 19 s (44 atoms, 4 k-points, cell with vacuum) to 14 min (132 atoms, 30 k-points, cell with vacuum) on 16 vCPUs, summing to 59 min.", "r²SCAN single point, 3 runs (22 atoms, spin-polarised): from 31 s (48 k-points) to 63 s (60 k-points) on 4 vCPUs (AMD EPYC), summing to 2.3 min.", "r²SCAN single point with band energies, 3 runs (spin-polarised, cell with vacuum): from 1.8 min (66 atoms, 12 k-points, bands at 17 k-points) to 16 min (132 atoms, 30 k-points, bands at 14 k-points) on 16 vCPUs (AMD EPYC), summing to 20 min.", "r²SCAN single point with band energies (22 atoms, 24 k-points, bands at 1 k-point, spin-polarised): 17 s on 4 vCPUs (AMD EPYC).", "HSE06 single point with band energies (22 atoms, 24 k-points, bands at 2 k-points, spin-polarised): 94 s on 16 vCPUs (AMD EPYC).", "HSE06 single point, 3 runs (spin-polarised, cell with vacuum): from 74 s (44 atoms, 4 k-points) to 18 min (88 atoms, 6 k-points) on 16 vCPUs (AMD EPYC), summing to 21 min.", "Together these used 42 vCPU-hours.", "These runs were for 4 cuts of its faces together."]}}